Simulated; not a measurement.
{"formula": "Fe6NiRh", "space_group": "Cmmm", "property": "optical response and colour of a metal", "method": {"name": "r²SCAN", "program": "dft", "known_error": "In our tests on 21 metals, its reflectance near 633 nm missed the measured one by 4 percentage points in the median, but by 19 to 28 in copper, TiN and AuAl₂, and in an earlier test by 38 in VN."}, "notes": ["The spectrum is that of independent particles, without local fields or spin–orbit coupling. The free electrons' damping isn't calculated, but taken as 0.1 eV. The transitions between bands are smeared by 0.1 eV, and their lifetimes, which would smooth peaks and dips, are left out.", "A reflectance is a flat surface's at normal incidence, and the colour is that of its mirror reflection in daylight. They and ε are means over polarisations. The film is free-standing and has that mean ε, and the sunlight is AM1.5G. The sphere is far smaller than the wavelength, and a value for a range is a mean over photon energy. The dip is the lowest clear local minimum from 390 to 750 nm, and its place is only rough.", "These are the figures of the magnetic order that is given, and can change much with that order. The plasma energy and colour can be far off if the moments are false.", "The lowest plasmon is taken as the first energy at which ε₁ rises through zero with an ε₂ under 2, or under 5 if that zero is sharp. The strongest peak of energy loss can lie far higher. Over 8 eV ε₁ often grazes zero, so the plasmon can be many eV wide, and another zero could have counted. Its energy hasn't been tested against measurement.", "The remaining notes are on the crystal's structure and ground state.", "r²SCAN puts the magnetic metals Cr, Fe and Co too low in energy beside many of their compounds, so one that has been made can seem unstable, most of all where that element is among its competing phases.", "r²SCAN can give a metal moments that are too large, or that the real one lacks, and can choose the wrong order."], "caution": "The crystal's structure or ground state is in some doubt; see the notes after the results.", "structure": {"cell": {"a": 5.74, "b": 8.237, "c": 4.107}, "sites": [["Fe", "4e", 0.25, 0.25, 0], ["Fe", "4h", 0.2449, 0, 0.5], ["Fe", "4j", 0, 0.2484, 0.5], ["Ni", "2a", 0, 0, 0], ["Rh", "2b", 0.5, 0, 0]], "relaxed_in": "r²SCAN", "starting_structure": "a calculated one from the Alexandria database"}, "values": {"unscreened_plasma_energy_of_free_electrons_eV": 5.58, "least_unscreened_plasma_energy_over_polarisations_eV": 5.41, "polarisation_of_plasmon_and_onset": "none, as they are those of the mean ε", "lowest_plasmon_eV": 14.83, "interband_onset_eV": null, "reflectance_percent": {"450 nm": 53, "550 nm": 55, "633 nm": 57, "650 nm": 58}, "permittivity_at_633_nm": {"ε1": -3.4, "ε2": 21}, "dip_in_reflectance": {"wavelength_nm": 390, "reflectance_percent": 53}, "interband_ε2": {"0.5 eV": 44, "0.75 eV": 57, "1 eV": 31, "1.25 eV": 28, "1.5 eV": 22, "2 eV": 20, "3 eV": 17, "5 eV": 6.0}, "plasmonic_quality_−ε1/ε2_at_633_nm": 0.16, "colour_CIELAB": {"L*": 79, "a*": 1, "b*": 2, "C*": 2}, "sunlight_absorbed_by_an_opaque_piece_percent": 37, "daylight_through_a_10_nm_film_percent": 23, "width_of_hyperbolic_range_eV": 0.0, "absorption_of_a_small_sphere_in_water_um2_per_um3": {"400 to 700 nm": 14, "700 to 1350 nm": 5.2}, "mean_interband_ε2_from_800_to_2500_nm": 36}, "ground_state": {"method": "r²SCAN", "program": "dft", "energy_above_hull_meV_per_atom": 26, "magnetic_order": "ferromagnetic"}, "notes_on_the_results": {"notes": ["The free electrons' plasma energy is 5.58 eV (5.8 along a, 5.4 along b and 5.5 along c). The mean ε₁ first rises through zero at 8.80 eV, but with an ε₂ of 2.2 that is too damped to count as a plasmon. With such a loss a zero counts only if its width is under a fifth of its energy, and this one's width is 2.12 eV. The lowest zero that is sharp, or has little loss, is the plasmon at 14.83 eV.", "The mean ε₂ of the transitions between bands is already over 1 at 0.3 eV, the lowest energy that is looked at, so no onset is given. A clear window, in which it stays under 1 just above the plasmon, is looked for only where the plasmon lies under 5 eV.", "At 633 nm, depending on the polarisation, it reflects 60% along a, 56% along b and 56% along c, a contrast of 4 points.", "The absorption of a small sphere of it in water has no strong, clear peak between 0.5 and 5 eV, but rises to 89 μm² per μm³ by 5 eV. The sphere's plasmon needs ε₁ near −3.5 and a small ε₂.", "From 7.44 eV to 7.66 eV, ε₁ is negative for one polarisation and positive for another. But to count as hyperbolic it has to be larger in size than ε₂ in both, and no such range is 0.05 eV wide. Within that stretch it comes nearest at 7.56 eV, where ε is −0.69 + 3.1i along a, 0.09 + 3.6i along b and 0.19 + 3.6i along c.", "The remaining notes are on the crystal's structure and ground state.", "The ground state leaves out spin–orbit coupling, which is strong on Rh, and can change or remove the moments, and with them the order and any gap."]}, "run_times": {"this_property": ["r²SCAN single point with independent-particle optics (8 atoms, 864 k-points, 216-point k-mesh for the optics, 150 bands, k·p interpolation between the k-points, spin-polarised): 81 s on 16 vCPUs (AMD EPYC)."]}}